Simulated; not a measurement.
{"formula": "LaIrP", "space_group": "I4_1md", "property": "shifts of the vibrations at Γ with pressure", "method": {"name": "harmonic modes at Γ, from force constants by perturbation theory in r²SCAN, in cells with 2% less and more volume, with the shape and atoms relaxed", "program": "The DFT code, with our own scripts for the modes and their slopes", "known_error": "In our only test on a metal, Sb, the slope was nearly twice the measured one, while in 14 insulators without moments, half of 62 measured slopes, all under 10 cm⁻¹ per GPa, were met within 0.4."}, "notes": ["A Grüneisen parameter is −d ln ν/d ln V, and a slope is that times the frequency over the bulk modulus, both at zero pressure and 0 K.", "In our tests, two codes' Grüneisen parameters differed by up to 0.15 for lines above 170 cm⁻¹, and mostly by up to 0.4 for those from 90 to 150, and none under 90 was compared. For a line near 90 cm⁻¹ that pressure softens fast, they were −5.9 and −4.4.", "In our tests on 20 non-magnetic metals in r²SCAN, 1.5 times the k-points along each axis changed the highest line's Grüneisen parameter by 3% or less in 18, and by 10 and 14% in the other two.", "The k-points can move a metal's low modes far: in our tests a denser mesh raised one by half in one metal, and made a large imaginary one real in another.", "The values leave out spin–orbit coupling.", "The remaining notes are on the crystal's structure and ground state.", "A real form can lie above another if it is made at high pressure or temperature. DFT can also misrank two forms, as r²SCAN puts rutile above anatase, and hcp Co above bcc."], "caution": "Some of these results are doubtful; see the notes after them.", "structure": {"cell": {"a": 4.161, "c": 14.307}, "sites": [["La", "4a", 0, 0, 0], ["Ir", "4a", 0, 0, 0.4115], ["P", "4a", 0, 0, 0.5788]], "relaxed_in": "r²SCAN", "starting_structure": "a calculated one from the Materials Project"}, "values": {"highest_mode_slope_cm-1_per_GPa": 4.4, "highest_mode_gruneisen_parameter": 1.82, "least_gruneisen_parameter_of_modes_from_50_cm-1": 0.83, "modes": [{"frequency_cm-1": 81, "symmetry": "E", "allowed_in": "Raman and infrared", "gruneisen_parameter": 2.2, "slope_cm-1_per_GPa": 1.3, "kinetic_energy_and_motion": "Ir 47%, La 46%"}, {"frequency_cm-1": 85, "symmetry": "B1", "allowed_in": "Raman", "gruneisen_parameter": 2.4, "slope_cm-1_per_GPa": 1.5, "kinetic_energy_and_motion": "Ir 68%, La 30%"}, {"frequency_cm-1": 98, "symmetry": "E", "allowed_in": "Raman and infrared", "gruneisen_parameter": 1.4, "slope_cm-1_per_GPa": 1.0, "kinetic_energy_and_motion": "Ir 64%, La 36%"}, {"frequency_cm-1": 103, "symmetry": "E", "allowed_in": "Raman and infrared", "gruneisen_parameter": 2.5, "slope_cm-1_per_GPa": 1.9, "kinetic_energy_and_motion": "La 71%, Ir 29%"}, {"frequency_cm-1": 107, "symmetry": "A1", "allowed_in": "Raman and infrared", "gruneisen_parameter": 2.0, "slope_cm-1_per_GPa": 1.6, "kinetic_energy_and_motion": "La 61%, Ir 38%"}, {"frequency_cm-1": 142, "symmetry": "B1", "allowed_in": "Raman", "gruneisen_parameter": 1.5, "slope_cm-1_per_GPa": 1.6, "kinetic_energy_and_motion": "La 68%, Ir 31%"}, {"frequency_cm-1": 219, "symmetry": "E", "allowed_in": "Raman and infrared", "gruneisen_parameter": 0.83, "slope_cm-1_per_GPa": 1.3, "kinetic_energy_and_motion": "P 92%"}, {"frequency_cm-1": 298, "symmetry": "A1", "allowed_in": "Raman and infrared", "gruneisen_parameter": 2.45, "slope_cm-1_per_GPa": 5.3, "kinetic_energy_and_motion": "P 90%; stretches Ir–P"}, {"frequency_cm-1": 317, "symmetry": "E", "allowed_in": "Raman and infrared", "gruneisen_parameter": 2.4, "slope_cm-1_per_GPa": 5.6, "kinetic_energy_and_motion": "P 91%; stretches Ir–P"}, {"frequency_cm-1": 331, "symmetry": "B1", "allowed_in": "Raman", "gruneisen_parameter": 1.82, "slope_cm-1_per_GPa": 4.4, "kinetic_energy_and_motion": "P 98%; stretches Ir–P"}], "bulk_modulus_GPa": 137, "percent_change_of_axes_for_1_percent_of_volume": {"a": 0.4, "c": 0.2}}, "ground_state": {"method": "r²SCAN", "program": "dft", "energy_above_hull_meV_per_atom": 36, "magnetic_order": "none"}, "notes_on_the_results": {"notes": ["If it's really a metal, free electrons largely hide the infrared lines.", "A separate calculation of its harmonic spectrum, by frozen waves, found no imaginary mode at its own wavevectors.", "The remaining notes are on the crystal's structure and ground state.", "The crystal lies 36 meV per atom above another structure of this formula, one from Alexandria in space group P2_13."]}, "run_times": {"this_property": ["r²SCAN relaxation in a fixed cell, 5 runs (6 atoms, 800 k-points): from 9 s (1 step) to 16 s (4 steps) on 16 vCPUs (AMD EPYC), summing to 66 s.", "r²SCAN DFPT Γ-point phonons with their ground state, 3 runs (6 atoms, 800 k-points): 4.0 to 4.6 min each on 16 vCPUs (AMD EPYC), summing to 13 min.", "Together these used 3.7 vCPU-hours."]}}